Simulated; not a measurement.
{"formula": "ZrRh3", "space_group": "Pm-3m", "property": "relaxed structure and ground state", "method": {"name": "r²SCAN", "program": "VASP 6.6.1", "in_general": "The crystal is relaxed with density functional theory in VASP, a plane-wave PAW code, using r²SCAN, a meta-GGA functional, with spin. DFT starts from a learned potential's guess (PET-MAD or PET-OMat) where that lies near the starting structure, and from the starting structure too where the guess goes far. A few collinear magnetic orders are tried wherever a moment survives, and the relaxation keeps the starting symmetry unless such an order lowers it. All this is at 0 K, for perfectly ordered crystals, without zero-point energy, spin–orbit coupling, a Hubbard U or long-range dispersion forces. VASP gives the energies, forces and stresses, and our own optimiser moves the atoms and the cell, with the stress corrected for the finite cutoff."}, "values": {"volume_Å3_per_atom": 15.18, "density_g_per_cm3": 10.94, "formation_energy_eV_per_atom": -0.741, "cohesive_energy_eV_per_atom": 6.22, "band_gap_eV": 0.0, "magnetic_order": "none"}, "structure": {"cell": {"a": 3.931}, "sites": [["Zr", "1a", 0, 0, 0], ["Rh", "3c", 0, 0.5, 0.5]], "relaxed_in": "r²SCAN", "starting_structure": "a measured one from the Crystallography Open Database", "before_relaxation": {"space_group": "Pm-3m", "cell": {"a": 3.92}, "sites": [["Zr", "1a", 0, 0, 0], ["Rh", "3c", 0, 0.5, 0.5]]}}, "measured": ["Measured at an unlisted temperature: a = 3.920 Å (Institute of Physics Conference Series 37, 85, 1978; COD 1539035). The relaxed volume is 0.8% larger."], "notes_on_the_results": {"notes": ["Relaxed ZrRh₃: space group Pm-3m, 4 atoms in the primitive cell, 15.18 Å³ per atom, 10.94 g/cm³", "Neighbours: Zr has 12 Rh at 2.78 Å [cuboctahedron]. Rh has 4 Zr at 2.78 Å and 8 Rh at 2.78 Å [cuboctahedron]. The shortest Zr–Zr distance is 3.93 Å.", "Formation energy: −0.741 eV per atom, from ω-Zr (space group P6/mmm, lower in r²SCAN than its usual form) and fcc Rh (space group Fm-3m).", "Magnetism: no moments. No lower state came from starting with parallel spins.", "Band gap (r²SCAN): none, so it is a metal. The density of states at the Fermi level, averaged over about 0.1 eV, is 0.80 per eV per atom."]}, "run_times": {"this_calculation": ["VASP, r²SCAN single point, 3 runs (4 atoms, light settings): from 36 s (500 k-points) to 81 s (500 k-points, spin-polarised) on 4 vCPUs (AMD EPYC), summing to 2.7 min.", "The learned potential PET-OMat, finite-difference Hessian to precondition DFT's relaxation, 2 runs (4 atoms): 13 to 14 s each on 4 vCPUs (Intel Xeon).", "VASP, r²SCAN relaxation (4 atoms, 500 k-points, 2 steps): 49 s on 4 vCPUs (AMD EPYC).", "VASP, r²SCAN relaxation (4 atoms, 2,048 k-points, 2 steps): 1.8 min on 16 vCPUs (AMD EPYC).", "VASP, r²SCAN single point with band energies (4 atoms, 686 k-points, bands at 85 k-points): 76 s on 4 vCPUs (AMD EPYC).", "Together these used 50 vCPU-minutes."]}}